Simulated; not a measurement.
{"formula": "ZrRhIn", "space_group": "P-62m", "property": "plasma frequency and Fermi velocity", "method": {"name": "r²SCAN", "program": "The DFT code and BoltzTraP2 26.3.1", "known_error": "In our tests on 28 metals, its plasma frequencies missed the measured ones by 13% in the median and were mostly too high, most of all in the magnets Fe and FeSn, at 1.7 and 2.6 times the measured."}, "notes": ["BoltzTraP2 interpolated the bands from 1708 irreducible k-points. The sums over the Fermi surface are at 300 K, without spin–orbit coupling. The plasma frequency is Drude's, unscreened. All electrons are taken to have one mean free path λ, which isn't calculated. Correlations that make electrons heavier are left out."], "structure": {"cell": {"a": 7.611, "c": 3.376}, "sites": [["Zr", "3f", 0.395, 0, 0], ["Rh", "1a", 0, 0, 0], ["Rh", "2d", "1/3", "2/3", 0.5], ["In", "3g", 0.7258, 0, 0.5]], "relaxed_in": "r²SCAN", "starting_structure": "a calculated one from the Alexandria database"}, "values": {"plasma_frequency_eV": 2.57, "rms_fermi_velocity_1e5_m_per_s": 2.45, "resistivity_times_mean_free_path_1e-16_ohm_m2": 21.5, "lowest_plasma_frequency_eV": 2.1, "highest_plasma_frequency_eV": 3.32, "resistivity_times_mean_free_path_along_best_axis_1e-16_ohm_m2": 15.1, "resistivity_times_mean_free_path_along_worst_axis_1e-16_ohm_m2": 27.2}, "ground_state": {"method": "r²SCAN", "program": "dft", "energy_above_hull_meV_per_atom": 28, "magnetic_order": "none"}, "notes_on_the_results": {"notes": ["The plasma frequency is 2.10 eV in the ab plane and 3.32 along c, with a root mean square of 2.57. On their own k-mesh, these sums have 0.79 states per eV and atom at the Fermi level.", "The resistivity times λ is 27.2 × 10⁻¹⁶ Ω m² in the ab plane and 15.1 along c, with a harmonic mean of 21.5."]}, "run_times": {"this_property": ["r²SCAN single point with band energies, 2 runs (9 atoms, 300 k-points): 17 s (bands at 56 k-points) and 24 s (bands at 120 k-points) on 4 vCPUs (AMD EPYC).", "r²SCAN single point with band energies, 8 runs (9 atoms, 300 k-points): from 15 s (bands at 266 k-points) to 31 s (bands at 854 k-points) on 16 vCPUs (AMD EPYC), summing to 3.1 min.", "BoltzTraP2, band interpolation and Boltzmann transport, 5 runs (9 atoms, 7 bands): from 5 s (56 irreducible k-points) to 27 s (1,708 irreducible k-points) on 4 vCPUs, summing to 48 s.", "Together these used 55 vCPU-minutes."]}}